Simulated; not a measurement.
{"formula": "Ta2Ir2SnGe", "space_group": "Pm", "property": "band gap", "method": {"name": "HSE06, without phonons or spin–orbit coupling, but for the values that name the coupling", "program": "dft", "known_error": "In our tests on nine compounds of Pd, Pt or Ir without moments, none an oxide, fluoride or chloride, HSE06 missed the measured gap by 0.3 eV on average, either way."}, "notes": ["In our tests on eight semiconductors of Ru or Ir, HSE06's gaps were 0.3 eV wider than measured on average, and r²SCAN's were the nearer in six.", "The change that spin–orbit coupling makes to the gap is from HSE06 made self-consistent with it.", "Coordinates of k are in the reciprocal axes of the conventional cell."], "structure": {"cell": {"a": 10.549, "b": 4.305, "c": 10.559, "beta": 109.48}, "sites": [["Ta", "1a", 0, 0, 0], ["Ta", "1a", 0.2444, 0, 0.7519], ["Ta", "1a", 0.4943, 0, 0.4901], ["Ta", "1a", 0.7496, 0, 0.2475], ["Ta", "1b", 0.1217, 0.5, 0.367], ["Ta", "1b", 0.3703, 0.5, 0.1227], ["Ta", "1b", 0.6263, 0.5, 0.8763], ["Ta", "1b", 0.8696, 0.5, 0.6219], ["Ir", "1a", 0.2437, 0, 0.9993], ["Ir", "1a", 0.4975, 0, 0.7479], ["Ir", "1a", 0.7407, 0, 0.4913], ["Ir", "1a", 0.9994, 0, 0.2437], ["Ir", "1b", 0.12, 0.5, 0.6289], ["Ir", "1b", 0.3699, 0.5, 0.3648], ["Ir", "1b", 0.6289, 0.5, 0.128], ["Ir", "1b", 0.8779, 0.5, 0.878], ["Sn", "1a", 0.4977, 0, 0.9995], ["Sn", "1a", 0.7479, 0, 0.7471], ["Sn", "1a", 0.9969, 0, 0.4966], ["Sn", "1b", 0.3704, 0.5, 0.6206], ["Ge", "1a", 0.2468, 0, 0.2459], ["Ge", "1b", 0.1217, 0.5, 0.8748], ["Ge", "1b", 0.6213, 0.5, 0.3702], ["Ge", "1b", 0.8742, 0.5, 0.123]], "relaxed_in": "r²SCAN", "starting_structure": "a calculated one from the Open Quantum Materials Database"}, "values": {"band_gap_eV": 1.55, "gap_type": "indirect", "valence_top_at": "zone-boundary point k = (0.5, 0.5, −0.5)", "conduction_bottom_at": "zone-boundary point k = (0, 0.5, 0)", "least_direct_gap_eV": 1.77, "least_direct_gap_at": "Γ", "band_gap_with_spin_orbit_eV": 1.52, "least_direct_gap_with_spin_orbit_eV": 1.68}, "ground_state": {"method": "r²SCAN", "program": "dft", "energy_above_hull_meV_per_atom": 17, "band_gap_eV": 1.11, "band_gap_with_spin_orbit_eV": 1.08, "magnetic_order": "none"}, "run_times": {"this_property": ["HSE06 single point with band energies (24 atoms, 48 k-points, bands at 5 k-points): 90 s on 32 vCPUs (Intel Xeon).", "HSE06 single point with band energies (24 atoms, 12 k-points, bands at 1 k-point): 31 s on 16 vCPUs (Intel Xeon).", "HSE06+SOC single point with band energies (24 atoms, 12 k-points, bands at 1 k-point): 4.0 min on 32 vCPUs (Intel Xeon).", "Together these used 3.1 vCPU-hours."]}}